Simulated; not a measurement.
{"formula": "K2Y2US6", "space_group": "C2/m", "property": "effective masses", "method": {"name": "r²SCAN+rVV10 without spin–orbit coupling or phonons, as the bare bands' conductivity masses, averaged over each edge's carriers at 300 K", "program": "The DFT code and BoltzTraP2 26.3.1"}, "notes": ["A carrier's mass is the harmonic mean over directions.", "The distance to the next band is the least at one k-point, among the states within 0.1 eV of the edge.", "The masses are averaged over magnetic domains.", "The moments are held in their order, which a real crystal may have lost at 300 K. Another order, even of nearly the same energy, can halve or double a heavy mass.", "Values are capped at 50 mₑ. A heavier mass is only rough, and the interpolation's noise can make it far too light.", "In reality an actinide's 5f bands are much changed by spin–orbit coupling and by correlation, which are left out, so the figures for any edge that is made of them are only a rough guide.", "The remaining notes are on the crystal's structure and ground state.", "A partly filled 5f shell has several states in r²SCAN, and a calculation can end in one that is up to 0.1 eV per atom above the lowest, with another gap and another ranking of the magnetic orders.", "The ground state's moments on uranium are the spins alone, without the orbital moments that spin–orbit coupling brings. The real moments on uranium, and their order, may be quite different, or they may vanish.", "r²SCAN puts the filled 5f levels of uranium too high and the empty ones too low, so the real gap may be much wider than r²SCAN's.", "With spin–orbit coupling a gap in r²SCAN+rVV10 is usually too narrow, so it needn't be nearer the real one than the gap without.", "r²SCAN+rVV10 can choose the wrong magnetic order, or give one to a crystal that really has none."], "caution": "Some of these results are doubtful; see the notes after them.", "structure": {"cell": {"a": 6.938, "b": 12.041, "c": 7.728, "beta": 107.61}, "sites": [["K", "4g", 0, 0.1683, 0], ["Y", "4h", 0, 0.3336, 0.5], ["U", "2c", 0, 0, 0.5], ["S", "4i", 0.2612, 0, 0.3013], ["S", "8j", 0.2308, 0.1663, 0.699]], "relaxed_in": "r²SCAN+rVV10", "starting_structure": "a calculated one from the Alexandria database"}, "values": {"electron_mass_mₑ": 26, "electron_masses_by_direction_mₑ": {"at 3° from a": 15, "along b": 27, "at 3° from the normal to the ab plane": "over 50"}, "electron_density_of_states_mass_mₑ": 14, "effective_density_of_conduction_states_at_300_K_per_cm3": 1.3e+21, "distance_to_the_next_conduction_band_of_its_spin_eV": 0.19, "hole_mass_mₑ": "over 50", "hole_masses_by_direction_mₑ": {"along b": 37, "along a": "over 50", "normal to the ab plane": "over 50"}, "hole_density_of_states_mass_mₑ": 23, "effective_density_of_valence_states_at_300_K_per_cm3": 2.8e+21, "distance_to_the_next_valence_band_of_its_spin_eV": 0.01}, "ground_state": {"method": "r²SCAN+rVV10", "program": "dft", "energy_above_hull_meV_per_atom": 20, "magnetic_order": "antiferromagnetic", "kind_of_order_is_decided_in_this_method": false}, "notes_on_the_results": {"notes": ["Electrons: 15.0 mₑ at 3° from a, 26.6 along b and 77 at 3° from the normal to the ab plane, with a harmonic mean of 25.7. Their density-of-states mass, with all bands and valleys, is 13.8 mₑ. At the edge's own wavevector, the next band of its spin lies 0.28 eV higher. Among the states within 0.1 eV of the edge, that vertical distance falls to about 0.19 eV.", "Holes: 37.0 mₑ along b, 56 along a and 450 normal to the ab plane, with a harmonic mean of 64. Their density-of-states mass, with all bands and valleys, is 23.2 mₑ. At the edge's own wavevector, the next band of its spin lies 0.02 eV lower. Among the states within 0.1 eV of the edge, that vertical distance falls to about 0.01 eV.", "The gap of these bands, 0.97 eV, is well under HSE06's, 2.75, so their edges may be other states than the real ones, or have other shapes.", "The magnetic cell is twice as large as the crystal's primitive cell. That folds the bands, so the next band can be the same one, brought from another wavevector.", "The remaining notes are on the crystal's structure and ground state.", "The magnetic order is undecided, since the lowest states are too close to rank with confidence.", "The gap depends on the order: in r²SCAN+rVV10 and on the same k-points, another state, with a net moment of 2.0 μB per formula unit, has a gap that is 0.12 eV narrower.", "In its magnetic order, a distortion strains the crystal by up to 0.3%, which is averaged out in the structure that is given."], "on_the_method": {"known_error": "We have no test on magnets or on bands as narrow as its electrons' and holes', whose masses depend strongly on the functional, and whose real carriers often hop as small polarons."}}, "run_times": {"this_property": ["r²SCAN+rVV10 single point with band energies, 4 runs (22 atoms, 80 k-points, spin-polarised): from 81 s (bands at 320 k-points) to 4.2 min (bands at 233 k-points) on 16 vCPUs, summing to 8.4 min.", "BoltzTraP2, band interpolation and Boltzmann transport (22 atoms, 10 bands, 239 irreducible k-points): 4 s on 4 vCPUs (AMD EPYC).", "Together these used 2.2 vCPU-hours."]}}